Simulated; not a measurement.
{"formula": "Y6CoBr10", "space_group": "P-1", "property": "a calculation that gave no result", "of": {"calculation": "a fit to the energies of spin orders", "settings": {"transition": "Néel"}}, "method": {"name": "a fit to the energies of spin orders, for the crystal as relaxed in r²SCAN+rVV10", "program": "The DFT code for the ground state"}, "notes": ["The remaining notes are on the crystal's structure and ground state.", "Without a U, the gap in r²SCAN+rVV10 of a compound with moments on an open d shell can be several times too narrow.", "r²SCAN+rVV10 can choose the wrong magnetic order, or give one to a crystal that really has none."], "caution": "The crystal's structure or ground state is in some doubt; see the notes after the results.", "structure": {"cell": {"a": 7.206, "b": 8.881, "c": 9.031, "alpha": 108.52, "beta": 97.37, "gamma": 105.78}, "sites": [["Y", "2i", 0.0282, 0.7109, 0.9122], ["Y", "2i", 0.1219, 0.0438, 0.7499], ["Y", "2i", 0.3666, 0.1388, 0.1801], ["Co", "1a", 0, 0, 0], ["Br", "2i", 0.0884, 0.3734, 0.8205], ["Br", "2i", 0.2037, 0.7312, 0.6424], ["Br", "2i", 0.2662, 0.0898, 0.4658], ["Br", "2i", 0.362, 0.4671, 0.278], ["Br", "2i", 0.4496, 0.8148, 0.0886]], "relaxed_in": "r²SCAN+rVV10", "starting_structure": "a calculated one from the Materials Project"}, "ground_state": {"method": "r²SCAN+rVV10", "program": "dft", "energy_above_hull_meV_per_atom": 0, "magnetic_order": "antiferromagnetic", "kind_of_order_is_decided_in_this_method": false}, "notes_on_the_results": {"notes": ["The calculation in r²SCAN+rVV10 gave no ordering temperature. The couplings were to be fitted to the energies of collinear orders. 12 runs were made, in cells of up to 34 atoms, of which 12 are left out, for moments that changed their sizes or directions. That leaves too few to fix the couplings, so there are no values. Spins that turn over or change size with their order don't follow a Heisenberg model.", "The remaining notes are on the crystal's structure and ground state.", "The magnetic order is undecided, since the lowest states are too close to rank with confidence. The spins lie 7.2 Å or more apart and hardly couple, so they would be paramagnetic at all but the lowest temperatures.", "The gap depends on the order: in r²SCAN+rVV10 and on the same k-points, another state, with a net moment of 1.0 μB per formula unit, has a gap that is 0.10 eV narrower."]}, "run_times": {"this_calculation": ["r²SCAN+rVV10 single point, 12 runs (34 atoms, spin-polarised): from 24 s (18 k-points) to 53 s (24 k-points) on 16 vCPUs (AMD EPYC), summing to 7.9 min."]}}